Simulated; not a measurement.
{"formula": "La4RhGa3", "space_group": "Pmm2", "property": "plasma frequency and Fermi velocity", "method": {"name": "r²SCAN", "program": "The DFT code and BoltzTraP2 26.3.1", "known_error": "In our tests on 28 metals, its plasma frequencies missed the measured ones by 13% in the median and were mostly too high, most of all in the magnets Fe and FeSn, at 1.7 and 2.6 times the measured."}, "notes": ["BoltzTraP2 interpolated the bands from 424 irreducible k-points. The sums over the Fermi surface are at 300 K, without spin–orbit coupling. The plasma frequency is Drude's, unscreened. All electrons are taken to have one mean free path λ, which isn't calculated. Correlations that make electrons heavier are left out.", "These are the figures of the magnetic order that is given, and can change much with that order."], "caution": "The crystal's structure or ground state is in some doubt; see the notes after the results.", "values": {"plasma_frequency_eV": 2.51, "rms_fermi_velocity_1e5_m_per_s": 2.75, "resistivity_times_mean_free_path_1e-16_ohm_m2": 24.1, "lowest_plasma_frequency_eV": 1.92, "highest_plasma_frequency_eV": 2.82, "resistivity_times_mean_free_path_along_best_axis_1e-16_ohm_m2": 19.6, "resistivity_times_mean_free_path_along_worst_axis_1e-16_ohm_m2": 36.7, "spin_polarisation_of_current_percent": -7}, "structure": {"cell": {"a": 4.281, "b": 4.544, "c": 10.98}, "sites": [["La", "1a", 0, 0, 0], ["La", "1b", 0, 0.5, 0.475], ["La", "1c", 0.5, 0, 0.7003], ["La", "1d", 0.5, 0.5, 0.2038], ["Rh", "1a", 0, 0, 0.2531], ["Ga", "1b", 0, 0.5, 0.7742], ["Ga", "1c", 0.5, 0, 0.4006], ["Ga", "1d", 0.5, 0.5, 0.9136]], "relaxed_in": "r²SCAN", "starting_structure": "a calculated one from the Alexandria database"}, "ground_state": {"method": "r²SCAN", "program": "dft", "energy_above_hull_meV_per_atom": 30, "magnetic_order": "ferromagnetic", "kind_of_order_is_decided_in_this_method": false}, "notes_on_the_results": {"notes": ["The plasma frequency is 2.82 eV along a, 2.70 along b and 1.92 along c, with a root mean square of 2.51.", "The resistivity times λ is 19.6 × 10⁻¹⁶ Ω m² along a, 21.5 along b and 36.7 along c, with a harmonic mean of 24.1.", "The mean plasma frequency is 1.71 eV for the majority spin and 1.84 eV for the minority spin, which add in squares. In these sums the two spins have 0.46 and 0.39 states per eV and atom, with root-mean-square velocities of 2.54 and 2.99 × 10⁵ m/s. With one relaxation time, the current's spin polarisation is 7%, in favour of the minority spin.", "The remaining notes are on the crystal's structure and ground state.", "The magnetic order is undecided, since the lowest states are too close to rank with confidence. DFT often gives a metal weak moments that the real one lacks, so this one's may not be real."]}, "run_times": {"this_property": ["r²SCAN single point with band energies, 5 runs (8 atoms, 432 k-points, spin-polarised): from 52 s (bands at 424 k-points) to 97 s (bands at 320 k-points) on 16 vCPUs (AMD EPYC), summing to 5.9 min.", "BoltzTraP2, band interpolation and Boltzmann transport, 3 runs (8 atoms): from 4 s (14 bands, 72 irreducible k-points) to 6 s (16 bands, 424 irreducible k-points) on 4 vCPUs (AMD EPYC), summing to 15 s.", "Together these used 95 vCPU-minutes."]}}